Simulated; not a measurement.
{"formula": "LiNiPO4", "space_group": "Pnma", "property": "relaxed structure and ground state", "method": {"name": "PBEsol", "program": "dft", "in_general": "The crystal is relaxed with density functional theory in a plane-wave PAW code, using PBEsol, a GGA functional, with spin. DFT starts from a learned potential's guess (PET-MAD or PET-OMat) where that lies near the starting structure, and from the starting structure too where the guess goes far. A few collinear magnetic orders are tried wherever a moment survives, and the relaxation keeps the starting symmetry unless such an order lowers it. All this is at 0 K, for perfectly ordered crystals, without zero-point energy, spin–orbit coupling, a Hubbard U or long-range dispersion forces."}, "structure": {"cell": {"a": 9.946, "b": 5.821, "c": 4.666}, "sites": [["Li", "4a", 0, 0, 0], ["Ni", "4c", 0.2265, 0.25, 0.4889], ["P", "4c", 0.4053, 0.25, 0.9224], ["O", "4c", 0.0501, 0.25, 0.7009], ["O", "4c", 0.4022, 0.25, 0.2504], ["O", "8d", 0.1678, 0.5396, 0.279]], "relaxed_in": "PBEsol", "starting_structure": "a measured one from the Crystallography Open Database", "before_relaxation": {"space_group": "Pnma", "cell": {"a": 10.032, "b": 5.854, "c": 4.677}, "sites": [["Li", "4a", 0, 0, 0], ["Ni", "4c", 0.2244, 0.25, 0.4825], ["P", "4c", 0.4057, 0.25, 0.9167], ["O", "4c", 0.0508, 0.25, 0.6978], ["O", "4c", 0.3992, 0.25, 0.2427], ["O", "8d", 0.1668, 0.5439, 0.2783]]}}, "values": {"volume_Å3_per_atom": 9.65, "density_g_per_cm3": 3.95, "formation_energy_eV_per_atom": -1.903, "band_gap_eV": 1.25, "least_direct_gap_eV": 1.32, "magnetic_order": "antiferromagnetic", "net_spin_moment_μB_per_formula_unit": 0.0, "largest_atomic_spin_moment_μB": 1.52}, "measured": ["Measured at an unlisted temperature: a = 10.032 Å, b = 5.854 Å and c = 4.677 Å (Abrahams and Easson, Acta Crystallographica C, 1993; COD 2001689). The relaxed volume is 1.6% smaller. In the measured cell, the relaxed fractional coordinates put every atom within 0.05 Å of its measured place."], "notes_on_the_results": {"notes": ["Relaxed LiNiPO₄: space group Pnma, 28 atoms in the primitive cell, 9.65 Å³ per atom, 3.95 g/cm³", "Neighbours: Li has 6 O (2 at 2.08, 2 at 2.10 and 2 at 2.13 Å) [LiO₆ octahedron, angles 73 to 107°]. Ni has 6 O at 2.01 to 2.11 Å [NiO₆ octahedron, angles 71 to 112°]. P has 4 O (1 at 1.53, 1 at 1.55 and 2 at 1.57 Å). O1 has 1 P at 1.55 Å, 1 Ni at 2.01 Å and 2 Li at 2.08 Å. O2 has 1 P at 1.53 Å, 1 Ni at 2.07 Å and 2 Li at 2.10 Å. O3 has 1 P at 1.57 Å, 2 Ni at 2.04 and 2.11 Å and 1 Li at 2.13 Å. The shortest Li–Li distance is 2.91 Å, Li–Ni 3.09 Å and Ni–Ni 3.76 Å.", "Formation energy: −1.903 eV per atom, from bcc Li (space group Im-3m), ferromagnetic fcc Ni (space group Fm-3m), black P (space group Cmce; measured enthalpies usually start from red P or else from white P, which lies higher) and O₂ molecules.", "Magnetism: antiferromagnetic, with no net moment. Spins are opposed in all of the Ni–Ni pairs at 3.76 Å and in none at 4.67 Å. The spins form alternating (010) layers, 2.9 Å apart. The moments within atomic spheres, whose radii are about 0.4 of each atom's shortest bond and so grow with it, are Ni ±1.52, O1 ±0.04, O2 ±0.04 μB.", "This is the lowest state found from 15 collinear starts. On the structure relaxed from parallel spins, rougher runs with fewer k-points give the states these energies in meV per Ni, by the share of Ni–Ni pairs that are opposed: this order (all at 3.76 Å, none at 4.66 Å and none at 5.45 Å), −35; half at 3.76 Å, none at 4.66 Å and none at 5.45 Å, −25; half at 3.76 Å, all at 4.66 Å and all at 5.45 Å, −25; half at 3.76 Å, none at 4.66 Å and half at 5.45 Å, −25; parallel, 0. With each relaxed and with the full k-points, this state lies 36 meV per Ni below parallel spins. The list leaves out further states, from −24 up.", "Band gap (PBEsol): 1.25 eV, indirect, from Γ to the zone-boundary point k = (0, 0.5, 0.5). The least direct gap is 1.32 eV, at the zone-boundary point k = (0, 0.5, 0.5). Here k is in the reciprocal axes of the conventional cell."]}, "run_times": {"this_calculation": ["The learned potential PET-OMat, first guess at the structure, which DFT may not use (28 atoms): 10 s on 4 vCPUs (AMD EPYC).", "PBEsol single point, 16 runs: from 6 s (28 atoms, 24 k-points, light settings) to 23 s (56 atoms, 12 k-points, spin-polarised, light settings) on 4 vCPUs, summing to 3.7 min.", "PBEsol single point, 6 runs (spin-polarised): from 6 s (56 atoms, 15 k-points, light settings) to 24 s (28 atoms, 144 k-points) on 16 vCPUs, summing to 68 s.", "PBEsol relaxation, 2 runs (28 atoms, 36 k-points, spin-polarised): 10 s (6 steps) and 11 s (7 steps) on 16 vCPUs.", "PBEsol single point with band energies, 3 runs (28 atoms, 144 k-points, spin-polarised): from 27 s (bands at 23 k-points) to 41 s (bands at 72 k-points) on 16 vCPUs (Intel Xeon), summing to 96 s.", "Together these used 65 vCPU-minutes."]}}